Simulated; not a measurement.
{"material": "P-1 HfZrO₄(001) on Im-3m W(100)", "what": "A dielectric film's permittivity, and the inverse capacitance of its ideal interface, calculated in r²SCAN+rVV10", "check_against_measurements": "The interface capacitance from this method failed its check against measurements, so it is only an ideal, abrupt interface's and shouldn't be taken for a real device's. On six measured capacitors it did worse than guessing, being about 60 m²/F too low for two of amorphous Al₂O₃, for which sapphire stood in, and from 7 too low to 9 too high for the others. The permittivities were far better than guessing, but also missed the bars that were set beforehand: the static one through a few crystals with soft modes, and the electronic one narrowly.", "cell": {"method": "Both lattices are from r²SCAN+rVV10 in VASP, and the electrode is strained to fit the film. This is the pair's smallest fit, whose faces needn't be those that would grow. The learned potential PET-MAD, with D3's dispersion, relaxed 32 placings and chose the endings and how the two lie. r²SCAN+rVV10 in our DFT code then relaxed the stack to 0.01 eV/Å, within any symmetry that it nearly had, and with the electrode's last 3 Å held where that potential left it. The DFT runs have no spin. It wasn't searched for unstable modes, and nothing tests whether the two would react.", "film": {"bulk_lattice_lengths_A": [5.118, 5.194, 5.295], "atoms": 120, "thickness_between_outer_atoms_A": 25.8, "plane_at_the_interface_before_relaxing": "2 O"}, "electrode": {"bulk_lattice_lengths_A": [3.159, 3.159, 3.159], "atoms": 35, "thickness_between_outer_atoms_A": 9.0, "plane_at_the_interface_before_relaxing": "5 W", "strain_in_the_plane": "+4.0% and +2.5%"}, "shortest_distance_across": "1.93 Å, from the electrode's W to the film's O"}, "warnings": ["The film is one ordered cell that stands in for an alloy, and its face is named on that cell's axes."], "definitions": "The permittivity is along the film's normal. For a film of thickness t, 1/C per area is t/(ε ε₀) plus this one interface's inverse capacitance, and a capacitor's other interface adds its own. t counts from where the film would begin if all its atoms had the density of its middle, and each Å by which that plane is moved into the film adds 11.29/ε m²/F. A negative value only means that the film acts thinner than t. The added oxide thickness is the same quantity in Å of SiO₂. The electrode's imperfect screening is included. A small part of that, the Fermi level's rise within its bands, was worked out from its levels outside the program. Here t counts from 1.20 Å above the electrode's highest atom. Our DFT code's own output counts t from the input's dielectric_boundary, midway between the two sides, and lacks that small part, so it prints another value.", "with_relaxed_ions": {"method": "r²SCAN+rVV10, on 4×4 k-points with 0.15 eV of Gaussian smearing. A charged sheet over the film draws in 3×10¹² electrons per cm², and the values come from a straight line through the potential's change in the film. The ions relax in its field, at 0 K, with the film free along its normal and in shear but clamped in its plane. Constant forces cancel those that the first relaxation left.", "program": "Our DFT code (PAW, 500 eV)", "known_error": "The permittivity was a median of 4% from measurements at room temperature, on 39 crystals, but four of the five measured above 30 came out 18 to 110% too high. The inverse capacitance failed its check, and in trials on about 40 stacks a thicker film, a tighter relaxation or an electrode's finer k-mesh moved it by up to 0.8 m²/F, but for one that then fell into another structure.", "errors_from_the_lines_bend_and_any_leak_alone": {"permittivity": 0.09, "inverse_capacitance_m2_per_F": 0.06}, "static_permittivity": 15.4, "inverse_interface_capacitance_m2_per_F": -0.9, "added_oxide_thickness_A": -0.3}, "with_frozen_ions": {"method": "r²SCAN+rVV10, on 4×4 k-points with 0.15 eV of Gaussian smearing. A charged sheet over the film draws in 3×10¹² electrons per cm², and the values come from a straight line through the potential's change in the film. The ions are frozen.", "program": "Our DFT code (PAW, 500 eV)", "known_error": "The permittivity was 5% too high on average, against 36 measured crystals. This inverse capacitance wasn't compared with measurements. A k-mesh twice as fine moved it by up to 0.3 m²/F on ten electrodes. VASP repeated it within 0.5 on five of the six stacks that had a value in both codes.", "errors_from_the_lines_bend_and_any_leak_alone": {"permittivity": 0.005, "inverse_capacitance_m2_per_F": 0.04}, "electronic_permittivity": 4.52, "inverse_interface_capacitance_m2_per_F": -2.2, "added_oxide_thickness_A": -0.8}, "bulk_crystal": {"method": "The dielectric response of the film's bulk crystal in r²SCAN+rVV10, along the film's normal, at 0 K and in a fixed cell", "program": "our DFT code", "known_error": "Against measurements, the electronic value was 5% too high on average (41 crystals). The static one was a median of 5% off (43), but up to 60% too high where a mode is soft, and over three times too high in rutile.", "pressure_at_this_lattice_GPa": -0.1, "static_permittivity": 15.5, "electronic_permittivity": 4.53}, "structure": {"about": "As relaxed above. The first 120 atoms are the film's.", "cell_in_the_plane_A": [[-5.106, 5.194], [-5.131, -5.194]], "symbols": "O O Hf Zr O O O O Zr Hf O O O O Hf Zr O O O O Zr Hf O O O O Hf Zr O O O O Zr Hf O O O O Hf Zr O O O O Zr Hf O O O O Hf Zr O O O O Zr Hf O O O O Hf Zr O O O O Zr Hf O O O O Hf Zr O O O O Zr Hf O O O O Hf Zr O O O O Zr Hf O O O O Hf Zr O O O O Zr Hf O O O O Hf Zr O O O O Zr Hf O O W W W W W W W W W W W W W W W W W W W W W W W W W W W W W W W W W W W", "positions_A": "-6.28 -1.12 42.22; -3.93 1.55 41.89; -7.51 -2.38 41.29; -5.13 0.16 41.10; -8.76 -1.08 40.55; -1.59 1.27 40.16; -6.38 -1.42 39.64; -4.39 0.93 39.14; -7.85 -0.24 38.73; -5.58 -2.84 38.35; -3.93 3.52 37.95; -2.03 1.28 37.41; -6.71 -1.28 37.06; -4.81 1.66 36.46; -3.12 2.80 36.11; -0.89 0.19 35.70; -9.45 -0.94 35.36; -2.47 1.31 34.73; -7.11 -1.38 34.46; -5.28 -4.32 33.80; -8.68 -0.25 33.49; -6.46 -2.84 33.07; -4.74 3.45 32.76; -2.90 1.25 32.09; -7.54 -1.30 31.85; -5.70 -3.51 31.17; -3.97 2.78 30.87; -1.76 0.19 30.45; -5.15 4.27 30.15; -3.34 1.31 29.47; -7.96 -1.38 29.23; -1.02 0.85 28.55; -9.54 -0.26 28.25; -7.33 -2.85 27.83; -5.62 -1.75 27.52; -3.76 1.23 26.84; -8.41 -1.32 26.61; -6.55 -3.54 25.95; -4.84 2.76 25.63; -2.63 0.18 25.20; -6.04 -0.95 24.88; -4.20 1.30 24.22; -8.83 -1.40 23.98; -1.86 0.89 23.34; -5.30 -0.27 22.98; -3.08 2.30 22.57; -6.52 -1.75 22.24; -4.65 1.24 21.59; -4.16 3.85 21.37; -2.28 1.54 20.68; -5.72 -2.47 20.40; -3.51 0.13 19.86; -6.95 -1.08 19.61; -5.03 1.29 19.01; -4.53 3.88 18.73; -2.77 0.70 17.82; -6.31 -0.49 17.68; -4.20 2.33 17.31; -7.50 -1.98 17.02; -4.78 -3.46 16.90; -6.27 4.07 42.22; -3.94 -3.64 41.89; -7.50 2.81 41.29; -5.14 -5.03 41.10; -3.64 -1.08 40.55; -6.71 1.27 40.16; -6.36 3.78 39.64; -4.40 -4.26 39.14; -2.73 -0.24 38.73; -5.57 2.35 38.35; -3.95 -1.67 37.95; -7.15 1.28 37.41; -1.59 -1.28 37.06; -4.82 -3.54 36.46; -3.13 -2.40 36.11; -6.01 0.19 35.70; -4.33 -0.94 35.36; -7.59 1.31 34.74; -1.99 -1.38 34.46; -5.27 0.87 33.80; -3.56 -0.25 33.49; -6.45 2.35 33.07; -4.76 -1.74 32.76; -8.02 1.25 32.10; -2.43 -1.30 31.85; -5.69 1.69 31.17; -3.99 -2.41 30.87; -6.88 0.19 30.45; -5.16 -0.92 30.15; -8.45 1.31 29.47; -2.85 -1.38 29.23; -6.13 0.85 28.55; -4.42 -0.26 28.25; -7.31 2.34 27.83; -5.61 3.45 27.51; -8.87 1.23 26.86; -3.29 -1.32 26.60; -6.53 1.66 25.95; -4.85 -2.43 25.63; -7.73 0.18 25.22; -6.05 4.21 24.87; -4.19 -3.90 24.27; -3.72 -1.37 23.96; -6.96 0.90 23.35; -5.27 4.94 23.01; -3.04 -2.84 22.59; -6.54 3.59 22.12; -4.58 -3.95 21.71; -4.17 -1.31 21.30; -7.35 1.60 20.77; -5.71 2.78 20.34; -8.58 0.15 20.03; -2.02 -1.31 19.23; -5.14 -4.06 19.28; -4.60 -1.42 18.64; -7.69 0.97 18.19; -0.81 0.08 17.66; -3.10 -2.41 17.55; -6.21 3.22 16.85; -5.12 0.66 16.43; -3.53 -0.02 6.00; -2.51 -2.10 7.31; -3.53 -0.02 8.94; -2.52 -2.09 10.45; -3.53 -0.02 12.00; -2.56 -2.10 13.58; -4.57 -3.25 14.99; -7.63 -2.10 6.00; -1.48 1.02 7.31; -7.63 -2.10 8.94; -1.48 1.01 10.46; -7.63 -2.11 11.98; -1.49 1.00 13.60; -3.60 0.04 15.04; -5.56 4.13 6.00; -4.55 2.05 7.31; -5.57 4.13 8.94; -4.55 2.05 10.45; -5.59 4.13 11.99; -4.51 2.09 13.55; -6.54 1.00 14.91; -4.56 -3.14 6.00; -8.65 -0.02 7.31; -4.56 -3.14 8.94; -8.65 -0.02 10.45; -4.57 -3.14 11.98; -8.66 -0.02 13.54; -5.61 4.02 14.98; -6.59 1.01 6.00; -5.58 -1.06 7.31; -6.60 1.02 8.94; -5.58 -1.06 10.45; -6.60 1.02 11.99; -5.58 -1.08 13.56; -7.68 -1.94 15.01"}, "run_times": ["structure search with the learned potential PET-MAD and D3 (155 atoms): 297 s on 16 vCPUs (AMD EPYC).", "r²SCAN+rVV10 relaxation of the stack in our DFT code (155 atoms): 943 s on 32 vCPUs (AMD EPYC).", "r²SCAN+rVV10 gating of the stack with frozen ions in our DFT code (155 atoms): 1,108 s on 32 vCPUs (AMD EPYC).", "r²SCAN+rVV10 gating of the stack with relaxed ions in our DFT code (155 atoms): 3,075 s on 60 vCPUs (Intel Xeon).", "r²SCAN+rVV10 dielectric response of the bulk crystal in our DFT code (12 atoms): 99 s on 16 vCPUs (AMD EPYC)."]}